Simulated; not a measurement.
{"series": "Ru(CH3C(O)CC(CH3)O)*, on the clean faces of conductors", "what_changes": "the face", "about": "These values are gathered from the members' own records, and the series may have further members that aren't given here. A pair of members is compared in the methods that have both. The methods disagree on it if two put it in opposite orders, each by more than any stated margin, and it's otherwise too close to tell if one is within that margin. Signs are counted likewise. A percentage is null where the mean size is within the margin. Agreement between methods doesn't show that they're right.", "quantities": [{"quantity": "the energy of Ru(solid) + 5 CH4(g) + 2 H2O(g) → Ru(CH3C(O)CC(CH3)O)* + 9 H2(g), in eV", "methods_and_checks": ["Plane-wave PAW DFT. rev-vdW-DF2 made the structures and vibrations, from starts that learned potentials proposed, and r²SCAN+rVV10, optB88-vdW and RPBE are single points on those structures. optB88-vdW is close kin to rev-vdW-DF2, so their agreement shows little, and RPBE has no dispersion, so it binds large fragments too weakly. A star marks what is adsorbed. Each fragment is alone in its cell on a clean face, where a film that grows is crowded and rough. Energies are electronic, with no zero-point energy unless they say so. Against 9 binding energies of H, O and small molecules on Ru, Rh and Ir, derived from measurements, the mean absolute error was 0.33 eV (29% of the mean size) in rev-vdW-DF2, 0.49 (43%) in r²SCAN+rVV10, 0.33 (29%) in optB88-vdW and 0.29 (25%) in RPBE. In rev-vdW-DF2, all of them were too strong. RPBE's error is mostly that of NH₃ and two alkanes, which it binds too weakly or not at all. In rev-vdW-DF2, 7 differences between them of over 0.2 eV (0.61 on average) were 25% off, and 100% had the right sign. So rev-vdW-DF2 missed our pass mark (0.2 eV and 25%, with differences under 50% off and 85% right in sign). Trends between faces are barely tested. No measured case had a halogen, a precursor or a large ligand, or was on Mo or a compound. In all 26 whole reactions that were checked against tabulated enthalpies (of metal halides, carbonyls and RuO₄), all four methods put the way from the gaseous precursor to the film too far uphill, by a mean 1.6 to 1.9 eV a molecule (47% to 57% of the mean size). Their spread doesn't show this error, and how it's shared among the steps is unknown."], "members": [{"member": "CsCl-type RuSi(110)", "rev-vdW-DF2": 5.99, "r²SCAN+rVV10": 6.58, "optB88-vdW": 5.84, "RPBE": 7.89}, {"member": "RuAl(100)", "rev-vdW-DF2": 4.91, "r²SCAN+rVV10": 5.92, "optB88-vdW": 4.5, "RPBE": 6.49}], "agreement": {"margin": 0.05, "all methods but RPBE": {"on_each_member's_sign": {"agree": 2, "disagree": 0}, "on_each_pair's_order": {"agree": 1, "disagree": 0}}, "all methods": {"on_each_member's_sign": {"agree": 2, "disagree": 0}, "on_each_pair's_order": {"agree": 1, "disagree": 0}}, "r²SCAN+rVV10 against rev-vdW-DF2": {"on_each_member's_sign": {"agree": 2, "disagree": 0}, "on_each_pair's_order": {"agree": 1, "disagree": 0}, "mean_difference": 0.8, "mean_absolute_difference_as_percent_of_the_mean_size": 14.7, "mean_absolute_difference_in_changes_between_members_as_percent_of_their_mean_size": 38.9}, "optB88-vdW against rev-vdW-DF2": {"on_each_member's_sign": {"agree": 2, "disagree": 0}, "on_each_pair's_order": {"agree": 1, "disagree": 0}, "mean_difference": -0.28, "mean_absolute_difference_as_percent_of_the_mean_size": 5.1, "mean_absolute_difference_in_changes_between_members_as_percent_of_their_mean_size": 24.1}, "RPBE against rev-vdW-DF2": {"on_each_member's_sign": {"agree": 2, "disagree": 0}, "on_each_pair's_order": {"agree": 1, "disagree": 0}, "mean_difference": 1.74, "mean_absolute_difference_as_percent_of_the_mean_size": 31.9, "mean_absolute_difference_in_changes_between_members_as_percent_of_their_mean_size": 29.6}}}]}